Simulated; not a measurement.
{"formula": "YNiIrGe2", "space_group": "I-4m2", "property": "band gap", "method": {"name": "HSE06, without phonons or spin–orbit coupling", "program": "dft", "known_error": "In our tests HSE06 closed several narrow gaps, of up to 0.3 eV, and an optical one of 0.75 eV. A zero can also be false where the real crystal has a lower symmetry."}, "notes": ["An atomic sphere holds only a third to three quarters of a 4d or 5d ion's spin.", "The remaining notes are on the crystal's structure and ground state.", "r²SCAN can give a metal moments that are too large, or that the real one lacks, and can choose the wrong order."], "caution": "The crystal's structure or ground state is in some doubt; see the notes after the results.", "structure": {"cell": {"a": 4.055, "c": 10.256}, "sites": [["Y", "2a", 0, 0, 0], ["Ni", "2c", 0, 0.5, 0.25], ["Ir", "2d", 0, 0.5, 0.75], ["Ge", "4e", 0, 0, 0.3781]], "relaxed_in": "r²SCAN", "starting_structure": "a calculated one from the Alexandria database"}, "values": {"band_gap_eV": 0.0, "sizes_of_the_largest_moments_within_atomic_spheres_μB": {"Ni": 0.7, "Ir": 0.14}}, "ground_state": {"method": "r²SCAN", "program": "dft", "energy_above_hull_meV_per_atom": 79, "band_gap_eV": 0.0, "band_gap_with_spin_orbit_eV": 0.0, "magnetic_order": "antiferromagnetic"}, "notes_on_the_results": {"notes": ["The remaining notes are on the crystal's structure and ground state.", "The crystal lies 79 meV per atom above another structure of this formula, one built by analogy with a form of CeNiIrGe₂, in space group P4/nmm."]}, "run_times": {"this_property": ["HSE06 single point with band energies (10 atoms, 147 k-points, bands at 10 k-points, spin-polarised): 2.1 min on 16 vCPUs (Intel Xeon).", "HSE06 single point (10 atoms, 147 k-points, spin-polarised): 80 s on 16 vCPUs (Intel Xeon).", "Together these used 55 vCPU-minutes."]}}